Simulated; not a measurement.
{"formula": "Ba2InRhO6", "space_group": "Fm-3m", "property": "magnetocrystalline anisotropy and orbital moments", "method": {"name": "r²SCAN with spin–orbit coupling, by second variation with a local stand-in for r²SCAN's exchange–correlation kernel in the spins' response", "program": "dft", "known_error": "On 20 ferromagnetic metals in our tests, given their measured structures and orders, it had the measured easy direction for 15 and the anisotropy constant within a factor of two for 10, but another order can reverse its sign."}, "notes": ["These values belong to the calculated collinear order, which may well not be the real one, and another order would have others.", "The finest k-mesh has 343 points, with 85 empty bands and a smearing of 0.1 eV.", "By its cubic symmetry the crystal has no anisotropy of second order.", "The remaining notes are on the crystal's structure and ground state.", "Without a U, r²SCAN can turn an insulating oxide or halide with moments into a metal.", "r²SCAN can give a metal moments that are too large, or that the real one lacks, and can choose the wrong order."], "caution": "The crystal's structure or ground state is in some doubt; see the notes after the results.", "structure": {"cell": {"a": 8.207}, "sites": [["Ba", "8c", 0.25, 0.25, 0.25], ["In", "4a", 0, 0, 0], ["Rh", "4b", 0.5, 0.5, 0.5], ["O", "24e", 0.2605, 0, 0]], "relaxed_in": "r²SCAN", "starting_structure": "a calculated one from the Alexandria database"}, "values": {"anisotropy_constant_MJ_per_m3": null}, "ground_state": {"method": "r²SCAN", "program": "dft", "energy_above_hull_meV_per_atom": 8, "magnetic_order": "ferromagnetic"}, "notes_on_the_results": {"notes": ["None of the figures below is given as a value, since it is an oxide or a halide that comes out as a metal, which is often false and then spoils the anisotropy.", "Spin–orbit coupling is added to the collinear state by second variation. In r²SCAN the spin moments within atomic spheres are Rh 0.89, O 0.14 μB. The net spin moment gives μ₀M = 0.17 T.", "Orbital moments within atomic spheres, in second variation, with the spins along a, and positive where parallel to the atom's spin: Rh 0.109; O 0.009 μB.", "The remaining notes are on the crystal's structure and ground state.", "The Rh ions lie on a symmetry axis and, by a rough count from the net moment, may have their d level partly filled. Uniform strains that split it led to no clearly lower state, but no run started from a Jahn–Teller distortion that alternates from ion to ion. So r²SCAN could have missed a gap that needs such a distortion, or an order of the orbitals or charges.", "The ground state leaves out spin–orbit coupling, which is strong on Rh, and can change or remove the moments, and with them the order and any gap."]}, "run_times": {"this_property": ["r²SCAN single point with force-theorem magnetic anisotropy (10 atoms, 7×7×7 k-mesh, spin-polarised): 33 s on 4 vCPUs (AMD EPYC)."]}}